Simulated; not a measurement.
{"formula": "V12O29", "space_group": "P-1", "property": "a calculation that gave no result", "of": {"calculation": "an absorption spectrum", "settings": {"gap": "HSE06", "wavelength": 589, "thickness": 500}}, "method": {"name": "an absorption spectrum, for the crystal as relaxed in r²SCAN+U (U = 1 eV on V)", "program": "dft"}, "notes": ["The remaining notes are on the crystal's structure and ground state.", "r²SCAN+U can choose the wrong magnetic order, or give one to a crystal that really has none.", "A U can give moments to a compound with one d electron that really has none, as it does the metal SrVO₃, and VO₂, whose ions really pair.", "With a U, an order of the d orbitals can distort a crystal far more than it really does."], "structure": {"cell": {"a": 7.184, "b": 10.15, "c": 14.14, "alpha": 78.09, "beta": 82.69, "gamma": 89.99}, "sites": [["V", "2i", 0.0411, 0.3584, 0.3311], ["V", "2i", 0.054, 0.0367, 0.2848], ["V", "2i", 0.0995, 0.2914, 0.1076], ["V", "2i", 0.1603, 0.472, 0.8574], ["V", "2i", 0.1747, 0.1534, 0.7996], ["V", "2i", 0.2187, 0.4063, 0.6262], ["V", "2i", 0.2803, 0.588, 0.3798], ["V", "2i", 0.3252, 0.8474, 0.2008], ["V", "2i", 0.3386, 0.533, 0.1435], ["V", "2i", 0.4026, 0.7123, 0.8906], ["V", "2i", 0.4457, 0.9632, 0.7157], ["V", "2i", 0.4571, 0.6428, 0.6682], ["O", "2i", 0.0075, 0.2722, 0.4368], ["O", "2i", 0.0259, 0.0007, 0.3979], ["O", "2i", 0.0345, 0.5454, 0.3579], ["O", "2i", 0.062, 0.2259, 0.2558], ["O", "2i", 0.0667, 0.8667, 0.2376], ["O", "2i", 0.0907, 0.4897, 0.1685], ["O", "2i", 0.1011, 0.1395, 0.0985], ["O", "2i", 0.132, 0.3782, 0.969], ["O", "2i", 0.1454, 0.1104, 0.9127], ["O", "2i", 0.1466, 0.6542, 0.8851], ["O", "2i", 0.1824, 0.3351, 0.7762], ["O", "2i", 0.1866, 0.9814, 0.7495], ["O", "2i", 0.2002, 0.5928, 0.6995], ["O", "2i", 0.2218, 0.2557, 0.6134], ["O", "2i", 0.2495, 0.5025, 0.5016], ["O", "2i", 0.2794, 0.7427, 0.3834], ["O", "2i", 0.2978, 0.4039, 0.309], ["O", "2i", 0.312, 0.019, 0.2502], ["O", "2i", 0.3225, 0.6626, 0.2199], ["O", "2i", 0.3402, 0.3453, 0.1135], ["O", "2i", 0.3525, 0.8917, 0.0879], ["O", "2i", 0.3659, 0.6225, 0.0325], ["O", "2i", 0.4001, 0.8656, 0.8983], ["O", "2i", 0.4244, 0.5159, 0.8342], ["O", "2i", 0.4347, 0.1327, 0.763], ["O", "2i", 0.4401, 0.7752, 0.7421], ["O", "2i", 0.4634, 0.4551, 0.6419], ["O", "2i", 0.4743, 0.0009, 0.6026], ["O", "2i", 0.4765, 0.7275, 0.5621]], "relaxed_in": "r²SCAN+U (U = 1 eV on V)", "starting_structure": "a calculated one from the Materials Project"}, "ground_state": {"method": "r²SCAN+U", "program": "dft", "energy_above_hull_meV_per_atom": 29, "magnetic_order": "ferromagnetic"}, "notes_on_the_results": {"notes": ["It was stopped before it finished.", "The remaining notes are on the crystal's structure and ground state.", "The crystal's relaxation began in space group C2/m with 41 atoms in the primitive cell, and didn't keep that symmetry."]}, "run_times": {"this_calculation": ["HSE06 single point with band energies (82 atoms, 4 k-points, bands at 3 k-points, spin-polarised): 2.6 min on 32 vCPUs (AMD EPYC).", "r²SCAN+U single point with independent-particle optics (82 atoms, 160 k-points, 1 k-point for the optics, 212 empty bands, spin-polarised): 29 min on 32 vCPUs (Intel Xeon).", "r²SCAN+U single point with independent-particle optics, out of memory (82 atoms, 160 k-points, 343 empty bands, spin-polarised): 38 s on 16 vCPUs (AMD EPYC).", "Together these used 17 vCPU-hours."]}}